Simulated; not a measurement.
{"formula": "Tl3InSb2Se6", "space_group": "C2/m", "property": "relaxed structure and formation energy", "method": {"name": "r²SCAN+rVV10", "program": "our DFT code"}, "notes": ["A learned potential took the relaxation's first steps, and DFT finished it. No distortion of lower symmetry was looked for, except any that an order of spins or orbitals brings, so the crystal may be unstable against one.", "The values with spin–orbit coupling rest on a further run, with no atom moved. All the others leave it out. In our tests on six compounds, our DFT code and VASP differed by 0.01 eV per atom on average in the coupling's effect on the formation energy.", "The hull is built from a list of measured and predicted phases of these elements, in the same method. Most of those were relaxed by a learned potential and then loosely by DFT, which in a few left the potential's cell as it was.", "Without spin–orbit coupling, which lowers free atoms of Tl, Pb, Bi and Po, the cohesive energy is too high.", "A label such as Tl1 counts that element's sites, in the structure's order.", "The formation energy is relative to hcp Tl, fcc In, rhombohedral Sb and trigonal Se.", "Our list of phases has no other structure of this formula, so none was compared.", "Without spin–orbit coupling, a narrow gap in r²SCAN+rVV10 of a compound of Sb, Te, Hg or Tl can be too wide as well as too narrow.", "With spin–orbit coupling a gap in r²SCAN+rVV10 is usually too narrow, so it needn't be nearer the real one than the gap without."], "values": {"formation_energy_eV_per_atom": -0.468, "energy_above_hull_meV_per_atom": 13, "cohesive_energy_eV_per_atom": 3.09, "band_gap_eV": 0.73, "gap_is_direct": false, "least_direct_gap_eV": 0.75, "density_g_per_cm3": 7.21, "volume_Å3_per_atom": 27.72, "magnetic_order": "none", "formation_energy_with_spin_orbit_eV_per_atom": -0.431, "band_gap_with_spin_orbit_eV": 0.56, "least_direct_gap_with_spin_orbit_eV": 0.58, "dimensions_of_bonding": 3, "is_polar": false, "nearest_neighbours_Å": {"In–Se": 2.78, "Sb–Se": 2.88, "Tl–Se": 3.22}, "neighbours": {"Tl1": "6 Se (4 at 3.22 and 2 at 3.29 Å) [TlSe₆ octahedron, angles 76 to 104°]", "Tl2": "6 Se (4 at 3.22 and 2 at 3.29 Å) [TlSe₆ octahedron, angles 76 to 102°]", "In": "6 Se (4 at 2.78 and 2 at 2.80 Å) [InSe₆ octahedron]", "Sb": "6 Se (4 at 2.88 and 2 at 2.90 Å) [SbSe₆ octahedron, angles 85 to 93°]", "Se1": "1 In at 2.80 Å, 2 Sb at 2.90 Å and 3 Tl (2 at 3.22 and 1 at 3.29 Å)", "Se2": "1 In at 2.78 Å, 2 Sb at 2.88 Å and 3 Tl (2 at 3.22 and 1 at 3.29 Å)"}, "lowest_mixture_of_other_formulas": [{"formula": "TlSbSe2", "space_group": "P2_1/m", "share_of_atoms": 0.667, "formation_energy_eV_per_atom": -0.389, "structure_is_from": "the Materials Project"}, {"formula": "TlInSe2", "space_group": "I4/mcm", "share_of_atoms": 0.333, "formation_energy_eV_per_atom": -0.666, "structure_is_from": "the Materials Project"}], "energy_above_that_mixture_meV_per_atom": 13}, "structure": {"cell": {"a": 7.121, "b": 12.317, "c": 7.951, "beta": 107.41}, "sites": [["Tl", "2a", 0, 0, 0], ["Tl", "4g", 0, 0.3306, 0], ["In", "2d", 0, 0.5, 0.5], ["Sb", "4h", 0, 0.1667, 0.5], ["Se", "4i", 0.2485, 0, 0.7117], ["Se", "8j", 0.23, 0.3389, 0.7073]], "relaxed_in": "r²SCAN+rVV10", "before_relaxation": {"source": "a calculated one from the Alexandria database", "space_group": "C2/m", "cell": {"a": 7.241, "b": 12.53, "c": 8.022, "beta": 107.54}, "sites": [["Tl", "2a", 0, 0, 0], ["Tl", "4g", 0, 0.3312, 0], ["In", "2d", 0, 0.5, 0.5], ["Sb", "4h", 0, 0.1666, 0.5], ["Se", "4i", 0.2466, 0, 0.7094], ["Se", "8j", 0.2303, 0.3384, 0.7062]]}}, "notes_on_the_results": {"notes": ["Through its 6 Se, each Tl shares edges with 6 Tl, 2 In and 4 Sb, and corners with 2 In and 4 Sb. Through its 6 Se, In shares edges with 6 Tl and 6 Sb, and corners with 6 Tl. Through its 6 Se, Sb shares edges with 6 Tl, 3 In and 3 Sb, and corners with 6 Tl.", "No moments survive from a start with parallel spins.", "The band gap is indirect, from the zone-boundary point k = (0, 1, 0) to the zone-boundary point k = (0.5, 0.5, −0.5). The least direct gap lies at the zone-boundary point k = (0, 1, 0). Here k is in the reciprocal axes of the conventional cell.", "Spin–orbit coupling changes the gap by at most a third, and on average narrows the direct gaps by under a third of the least one, so the bands are taken not to be inverted by it."], "on_the_method": {"known_error": "On compounds with a large volume per atom in our tests, it missed measured formation enthalpies by 0.06 eV per atom and volumes by 1.7% on average. Its competing phases and elements may have used any of our builds. Put on one zero, their energies agreed within 0.13 meV per atom in nine of ten, but about one magnetic run in fifty ended in another state."}}, "run_times": {"relaxation_and_ground_state": ["The learned potential PET-MAD, first guess at the structure, which DFT may not use (12 atoms): 14 s on 4 vCPUs (AMD EPYC).", "Our DFT code, r²SCAN+rVV10 single point, 2 runs (12 atoms): 10 s (36 k-points) and 21 s (30 k-points, spin-polarised) on 4 vCPUs (Intel Xeon).", "Our DFT code, r²SCAN+rVV10 relaxation, 2 runs (12 atoms): 9 s (108 k-points, 2 steps) and 15 s (63 k-points, 6 steps) on 16 vCPUs (Intel Xeon).", "Our DFT code, r²SCAN+rVV10 single point with band energies, 3 runs (12 atoms, 84 k-points): from 6 s (bands at 10 k-points) to 16 s (bands at 53 k-points) on 16 vCPUs, summing to 38 s.", "Our DFT code, r²SCAN+rVV10+SOC single point with band energies, 2 runs (12 atoms, 36 k-points): 16 s (bands at 10 k-points) and 18 s (with a search for the band edges over many further k-points) on 16 vCPUs (Intel Xeon).", "Together these used 29 vCPU-minutes."]}}